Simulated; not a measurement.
{"formula": "BaNbSbO6", "space_group": "P-31c", "property": "lattice thermal conductivity", "of": {"temperature_K": 300}, "method": {"name": "the phonons' Boltzmann equation with three-phonon, four-phonon and isotope scattering, and wave-like tunnelling between branches, on forces from r²SCAN", "program": "The DFT code, phono3py 4.13 and FourPhonon 1.3, with our own scripts for the force constants", "known_error": "In our test of r²SCAN near 300 K on 44 crystals that are bonded in three dimensions, it lay typically 13% above single crystals' measured values and 50% above polycrystals', and one in ten was off by a factor of 2."}, "notes": ["The crystal is taken as perfectly ordered, and any mixing of its elements on one kind of site, as in a solid solution, would usually lower the conductivity, and greatly if their masses differ widely.", "The conductivity is a mean over directions, for the perfect lattice as it is at 0 K, whether or not that survives to this temperature.", "The force constants were fitted to the forces in 78 randomly displaced supercells, with Born charges found by perturbation theory with r²SCAN.", "The strongest bonds set the cubic forces' share, which says little of a loosely held atom.", "The carriers' medians are weighted by the heat that each mode carries, and that of the free path needn't be the product of the other two. These medians follow whichever modes still carry the heat, so more scattering can raise them.", "Branches are counted from the lowest at each wavevector.", "The phonons' mesh has 405 wavevectors, and a listed mode's share of the heat is that of all its equivalent wavevectors together. The modes nearest Γ also stand for the longer waves that the mesh misses, so their shares, and those of the lowest frequencies, depend on the mesh.", "Tunnelling between branches is in the conductivity, and is left out of the shares of the heat and of the medians.", "Wavevectors q are in the reciprocal axes of the conventional cell.", "The values leave out spin–orbit coupling.", "The remaining notes are on the crystal's structure and ground state.", "In a wide-gap oxide of Ti, V, Nb, Ta, Mo or W, the gap in r²SCAN is typically 0 to 15% below the measured edge of absorption, by our tests."], "caution": "Some of these results are doubtful; see the notes after them.", "structure": {"cell": {"a": 5.368, "c": 11.401}, "sites": [["Ba", "2b", 0, 0, 0], ["Nb", "2c", "1/3", "2/3", 0.25], ["Sb", "2d", "2/3", "1/3", 0.25], ["O", "12i", 0.0012, 0.393, 0.6523]], "relaxed_in": "r²SCAN", "starting_structure": "a calculated one from the Alexandria database"}, "values": {"conductivity_W_per_m_K": 3.8, "conductivity_by_axis_W_per_m_K": {"a": 4.5, "b": 4.5, "c": 2.5}, "isotopically_pure_conductivity_W_per_m_K": 3.8, "conductivity_in_100_nm_grains_W_per_m_K": 3.1, "conductivity_by_axis_within_one_100_nm_grain_W_per_m_K": {"a": 3.7, "b": 3.7, "c": 1.8}, "frequency_below_which_heat_is_carried_in_100_nm_grains_cm-1": {"50%": 65, "90%": 277}, "percent_of_heat_by_the_lowest_three_branches_in_100_nm_grains": 39, "lattice_thermal_diffusivity_mm2_per_s": 1.9, "isochoric_heat_capacity_MJ_per_m3_K": 2.0, "heat_carriers": {"median_free_path_nm": 15, "median_speed_km_per_s": 2.6, "median_lifetime_ps": 6.4, "percent_of_heat_capacity_that_carries_half_the_heat": 2.6}, "frequency_below_which_heat_is_carried_cm-1": {"50%": 57, "90%": 266}, "percent_of_heat_by_frequency_cm-1": {"0 to 50": 39, "50 to 100": 34, "100 to 150": 8, "150 to 200": 5, "200 to 250": 2, "250 to 300": 6, "over 300": 5}, "percent_of_heat_by_branch": {"1": 15, "2": 15, "3": 17, "4": 11, "5": 7, "6": 5, "7 to 54": 30}, "modes_that_carry_the_most_heat": [{"branch": 3, "at": "q = (1/9, 0, 0)", "equivalent_wavevectors": 6, "frequency_cm-1": 49, "speed_km_per_s": 5.8, "lifetime_ps": 16, "percent_of_heat": 6.5}, {"branch": 3, "at": "q = (0, 0, 1/5)", "equivalent_wavevectors": 2, "frequency_cm-1": 25, "speed_km_per_s": 4.1, "lifetime_ps": 87, "percent_of_heat": 4.4}, {"branch": 4, "at": "q = (1/9, 0, 1/5)", "equivalent_wavevectors": 12, "frequency_cm-1": 53, "speed_km_per_s": 5.2, "lifetime_ps": 8.4, "percent_of_heat": 4.4}, {"branch": 1, "at": "q = (1/9, 0, 1/5)", "equivalent_wavevectors": 12, "frequency_cm-1": 24, "speed_km_per_s": 2.8, "lifetime_ps": 23, "percent_of_heat": 3.5}, {"branch": 2, "at": "q = (1/9, 0, 1/5)", "equivalent_wavevectors": 12, "frequency_cm-1": 28, "speed_km_per_s": 3.1, "lifetime_ps": 17, "percent_of_heat": 3.3}, {"branch": 2, "at": "q = (1/9, 0, 0)", "equivalent_wavevectors": 6, "frequency_cm-1": 26, "speed_km_per_s": 3.2, "lifetime_ps": 12, "percent_of_heat": 1.5}, {"branch": 2, "at": "q = (1/9, 0, 2/5)", "equivalent_wavevectors": 12, "frequency_cm-1": 39, "speed_km_per_s": 2.6, "lifetime_ps": 15, "percent_of_heat": 1.4}, {"branch": 2, "at": "q = (2/9, −1/9, 1/5)", "equivalent_wavevectors": 6, "frequency_cm-1": 37, "speed_km_per_s": 2.5, "lifetime_ps": 27, "percent_of_heat": 1.4}], "heat_capacity_weighted_anharmonic_linewidth_percent_of_frequency": 2.1, "cubic_forces_at_classical_thermal_displacements_percent_of_harmonic": 14, "four_phonon_percent_of_heat_carrying_phonons_scattering": 8, "tunnelling_percent_of_conductivity": 8}, "ground_state": {"method": "r²SCAN", "program": "dft", "energy_above_hull_meV_per_atom": 47, "magnetic_order": "none"}, "notes_on_the_results": {"notes": ["The conductivity would be 8% higher without four-phonon scattering, and unchanged in the relaxation-time approximation.", "Our own correction for the longest sound waves, which phono3py's mesh samples poorly, gives 9% of the conductivity.", "The grains' walls are taken to scatter every phonon. The conductivity in grains includes 0.32 W/(m K) of tunnelling, which was calculated again with the walls' scattering added to the modes' widths. The values by axis within one grain include tunnelling.", "Tunnelling isn't calculated again for the mean values without four-phonon scattering and with one isotope of each element, but is held at 0.32 W/(m K).", "By the fitted force constants, the lowest optical mode at Γ is 57 cm⁻¹, moving the atoms mostly perpendicular to c, with 40% of its kinetic energy on Sb, 31% on O and 30% on Nb; and the lowest mode of the waves that double the cell, at M, is 18 cm⁻¹, moving the atoms mostly perpendicular to c, with 61% of its kinetic energy on Ba, 18% on Nb and 13% on O. Under 40 cm⁻¹ the fit can be off by tens of cm⁻¹, and can hide a weak instability. A mode can be low because its atoms are heavy, so these shares needn't show which atom is held most loosely.", "In its harmonic spectrum, by frozen waves, a mode at Γ or on the zone's boundary is too soft, beside the calculation's noise, to be sure of its frequency or that it's real."]}, "run_times": {"this_property": ["Drawing of randomly displaced supercells: 1 s on 4 vCPUs (Intel Xeon).", "r²SCAN single point, 62 runs: from 7 s (54 atoms, 6 k-points) to 30 s (90 atoms, 2×2×2 k-mesh) on 16 vCPUs (AMD EPYC), summing to 13 min.", "r²SCAN single point, 20 runs: from 16 s (54 atoms, 3 k-points) to 31 s (72 atoms, 3 k-points) on 4 vCPUs (AMD EPYC), summing to 7.6 min.", "r²SCAN DFPT permittivity and Born charges with their ground state (18 atoms, 48 k-points, further k-points of its own for the field's response): 18 s on 16 vCPUs (AMD EPYC).", "phono3py and FourPhonon, phonon Boltzmann transport with three-phonon scattering and randomly sampled four-phonon processes, after a fit of force constants to given forces (18 atoms, 405 three-phonon q-points): 3.8 min on 16 vCPUs (AMD EPYC).", "Together these used 5.1 vCPU-hours."]}}